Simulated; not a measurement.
{"formula": "Ta3Ru2Rh", "space_group": "P4/mmm", "property": "Bader charges", "method": {"name": "r²SCAN, with Bader's analysis of the density", "program": "our DFT code", "known_error": "In our tests on over 100 crystals, our DFT code's and VASP's mean charges of an element differed by 0.01 e in the median, and by about 0.3 e at most, in perchlorates, where our DFT code's match a calculation with all the electrons."}, "notes": ["Sites are numbered by element in the order of the structure's list, and are given only where an element's atoms differ by 0.05 e or more.", "A Bader charge is not an oxidation state: in a salt it's usually smaller, and in an alloy it also counts how the atoms share the space.", "Our own script averages the atoms' charges, and gives any maximum of the density on a bond between two like atoms of a non-metal or metalloid to those atoms.", "Electrons between the atoms, as in an electride, count as an atom's unless the density has a maximum there.", "The values leave out spin–orbit coupling."], "structure": {"cell": {"a": 2.995, "c": 10.564}, "sites": [["Ta", "1a", 0, 0, 0], ["Ta", "2g", 0, 0, 0.3258], ["Ru", "2h", 0.5, 0.5, 0.1526], ["Rh", "1d", 0.5, 0.5, 0.5]], "relaxed_in": "r²SCAN", "starting_structure": "a calculated one from the Alexandria database"}, "values": {"mean_charges_e": {"Ta": 1.17, "Ru": -1.19, "Rh": -1.13}, "charges_of_unlike_sites_e": {"Ta1": 1.28, "Ta2": 1.12}, "mean_basin_volumes_Å3": {"Ta": 13.7, "Ru": 17.6, "Rh": 18.4}}, "ground_state": {"method": "r²SCAN", "program": "our DFT code", "energy_above_hull_meV_per_atom": 70, "magnetic_order": "none"}, "run_times": {"this_property": ["Our DFT code, r²SCAN single point with Bader charges (6 atoms, 972 k-points): 22 s on 4 vCPUs (AMD EPYC)."]}}